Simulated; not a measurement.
{"formula": "Sr2Au4Zn3Sn", "space_group": "P-4m2", "property": "relaxed structure and formation energy", "method": {"name": "r²SCAN", "program": "our DFT code", "known_error": "On alloys and other crystals with few anions or none in our tests, it missed measured formation enthalpies by 0.05 eV per atom and volumes by 1.5% on average. Its competing phases and elements may have used any of our builds. Put on one zero, their energies agreed within 0.13 meV per atom in nine of ten, but about one magnetic run in fifty ended in another state."}, "notes": ["A learned potential took the relaxation's first steps, and DFT finished it. No distortion of lower symmetry was looked for, except any that an order of spins or orbitals brings, so the crystal may be unstable against one.", "The values with spin–orbit coupling rest on a further run, with no atom moved. All the others leave it out. In our tests on six compounds, our DFT code and VASP differed by 0.01 eV per atom on average in the coupling's effect on the formation energy.", "The hull is built from a list of measured and predicted phases of these elements, in the same method. Most of those were relaxed by a learned potential and then loosely by DFT, which in a few left the potential's cell as it was.", "In our tests the cohesive energies of 22 transition metals missed by 0.4 eV per atom on average, and a compound carries its elements' errors in proportion.", "The states at the Fermi level are averaged over about 0.1 eV.", "A label such as Au1 counts that element's sites, in the structure's order.", "The formation energy is relative to fcc Sr (ferromagnetic in r²SCAN, unlike the real metal; the moments lower that metal by about 8 meV per Sr atom), fcc Au, hcp Zn and grey Sn.", "Our list of phases has no other structure of this formula, so none was compared.", "r²SCAN puts grey tin, the reference for Sn, about 0.1 eV per atom too far below white tin, the metal (against the real difference in Mehl et al., arXiv:2010.07168). So a metal's formation energy can be about 0.1 eV too high for each Sn atom, as our fit to measured intermetallics also finds, with a wide scatter. That changes its energy above the hull only where elemental Sn is a competing phase."], "structure": {"cell": {"a": 4.56, "c": 10.631}, "sites": [["Sr", "2g", 0, 0.5, 0.2402], ["Au", "1a", 0, 0, 0], ["Au", "1b", 0.5, 0.5, 0], ["Au", "2g", 0, 0.5, 0.6423], ["Zn", "1c", 0.5, 0.5, 0.5], ["Zn", "2g", 0, 0.5, 0.8809], ["Sn", "1d", 0, 0, 0.5]], "relaxed_in": "r²SCAN", "before_relaxation": {"source": "a calculated one from the Alexandria database", "space_group": "P-4m2", "cell": {"a": 4.554, "c": 11.033}, "sites": [["Sr", "2g", 0, 0.5, 0.2406], ["Au", "1a", 0, 0, 0], ["Au", "1b", 0.5, 0.5, 0], ["Au", "2g", 0, 0.5, 0.6455], ["Zn", "1c", 0.5, 0.5, 0.5], ["Zn", "2g", 0, 0.5, 0.8784], ["Sn", "1d", 0, 0, 0.5]]}}, "values": {"formation_energy_eV_per_atom": -0.564, "energy_above_hull_meV_per_atom": 27, "cohesive_energy_eV_per_atom": 3.06, "band_gap_eV": 0.0, "states_at_fermi_level_per_eV_per_atom": 0.35, "unenhanced_sommerfeld_coefficient_mJ_per_K2_per_mol_of_atoms": 0.82, "density_g_per_cm3": 9.6, "volume_Å3_per_atom": 22.11, "magnetic_order": "none", "formation_energy_with_spin_orbit_eV_per_atom": -0.574, "band_gap_with_spin_orbit_eV": 0.0, "states_at_fermi_level_with_spin_orbit_per_eV_per_atom": 0.34, "dimensions_of_bonding": 3, "is_polar": false, "nearest_neighbours_Å": {"Au–Zn": 2.54, "Au–Sn": 2.74, "Sr–Au": 3.42}, "neighbours": {"Sr": "8 Au (4 at 3.42 and 4 at 3.46 Å), 6 Zn (4 at 3.47 and 2 at 3.58 Å) and 2 Sn at 3.58 Å", "Au1 and Au2": "4 Zn at 2.61 Å, 4 Au at 3.22 Å and 4 Sr at 3.42 Å [distorted cuboctahedron]", "Au3": "3 Zn (1 at 2.54 and 2 at 2.74 Å), 2 Sn at 2.74 Å and 4 Sr at 3.46 Å", "Zn1": "4 Au at 2.74 Å, 4 Sn at 3.22 Å and 4 Sr at 3.58 Å [distorted cuboctahedron]", "Zn2": "5 Au (1 at 2.54 and 4 at 2.61 Å) and 4 Sr at 3.47 Å", "Sn": "4 Au at 2.74 Å, 4 Zn at 3.22 Å and 4 Sr at 3.58 Å [distorted cuboctahedron]"}, "lowest_mixture_of_other_formulas": [{"formula": "Sr2Au6Zn3", "space_group": "R-3c", "share_of_atoms": 0.344, "formation_energy_eV_per_atom": -0.593, "structure_is_from": "the Materials Project"}, {"formula": "SrAuSn", "space_group": "Pnma", "share_of_atoms": 0.3, "formation_energy_eV_per_atom": -0.815, "structure_is_from": "the Materials Project"}, {"formula": "SrAu4Zn9", "space_group": "I4/mcm", "share_of_atoms": 0.263, "formation_energy_eV_per_atom": -0.346, "structure_is_by_analogy": true}, {"formula": "SrAu2Zn2", "space_group": "I4/mmm", "share_of_atoms": 0.094, "formation_energy_eV_per_atom": -0.558, "structure_is_from": "OQMD"}], "energy_above_that_mixture_meV_per_atom": 27}, "notes_on_the_results": {"notes": ["No lower state came from starting with parallel spins."]}, "run_times": {"relaxation_and_ground_state": ["The learned potential PET-MAD, first guess at the structure, which DFT may not use (10 atoms): 11 s on 4 vCPUs (AMD EPYC).", "Our DFT code, r²SCAN single point, 5 runs (10 atoms): from 11 s (144 k-points, light settings) to 22 s (384 k-points) on 4 vCPUs (AMD EPYC), summing to 88 s.", "Our DFT code, r²SCAN relaxation (10 atoms, 192 k-points, 5 steps): 14 s on 16 vCPUs (AMD EPYC).", "Our DFT code, r²SCAN single point with band energies (10 atoms, 196 k-points, bands at 121 k-points): 12 s on 16 vCPUs (AMD EPYC).", "Our DFT code, r²SCAN single point with density of states (10 atoms, 147 k-points, 1,176-point k-mesh for the density of states): 16 s on 16 vCPUs (AMD EPYC).", "Our DFT code, r²SCAN+SOC single point with density of states (10 atoms, 147 k-points, 1,176-point k-mesh for the density of states): 43 s on 16 vCPUs (AMD EPYC).", "Together these used 29 vCPU-minutes."]}}